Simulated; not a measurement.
{"formula": "Ba2ReO5(OH)", "space_group": "Cm", "property": "spin–orbit splittings at the band edges", "method": {"name": "r²SCAN with spin–orbit coupling", "program": "dft", "known_error": "In our tests on 11 semiconductors with no atom heavier than tellurium, r²SCAN's split-off energies were typically 5% under the measured ones (in Carrier and Wei, arXiv:cond-mat/0403409), while its gaps are usually too narrow, and its spin splittings have had only one test against measurement (Sakano et al., arXiv:1205.3005)."}, "notes": ["The bands, and so the gap, were made self-consistent with spin–orbit coupling, with no atom moved.", "Coordinates of k are in the reciprocal axes of the conventional cell.", "The remaining notes are on the crystal's structure and ground state.", "The gap in r²SCAN is typically 20 to 30% too narrow, by our tests."], "values": {"r²SCAN_gap_without_the_coupling_eV": 2.89, "r²SCAN_gap_with_the_coupling_eV": 2.85, "valence_top_at": "Γ", "conduction_bottom_at": "near k = (1, 0, −0.48)", "valence_spin_splitting_meV": 0, "valence_spin_splitting_coefficient_α_eV_Å": "under 0.05", "conduction_spin_splitting_meV": 8, "conduction_spin_splitting_coefficient_α_eV_Å": 0.13}, "structure": {"cell": {"a": 8.04, "b": 8.718, "c": 5.599, "beta": 131.96}, "sites": [["Ba", "4b", 0, 0.2391, 0], ["Re", "2a", 0.4991, 0, 0.4942], ["O", "2a", 0.1814, 0, 0.4023], ["O", "2a", 0.2842, 0, 0.049], ["O", "2a", 0.6287, 0, 0.9136], ["O", "2a", 0.7441, 0, 0.552], ["O", "4b", 0.4669, 0.2115, 0.482], ["H", "2a", 0.1749, 0, 0.5687]], "relaxed_in": "r²SCAN", "starting_structure": "a calculated one from the Alexandria database"}, "ground_state": {"method": "r²SCAN", "program": "dft", "energy_above_hull_meV_per_atom": 0, "magnetic_order": "none"}, "notes_on_the_results": {"notes": ["Without the coupling, neither edge is a threefold level that lies clear of the other bands, so no split-off energy is given.", "Spins at the valence edge: the band's two branches lie within 1 meV of each other. Near Γ they have no splitting that is linear in k, or one with a coefficient under 0.05 eV Å. The fit gives about 0.025, which is too small to be resolved here.", "Spins at the conduction edge: the band's two branches lie 7.8 meV apart. The edge lies 0.031 Å⁻¹ from the zone-boundary point k = (1, 0, −0.5), where time reversal makes them meet, and 1.9 meV lower than the band there. Near that point they part by 2αk, with a linear coefficient α of 0.13 eV Å roughly along [1 0 3], 0.06 along [0 1 0], and next to nothing at right angles to both. The spins mix Rashba's pattern with Dresselhaus's. Their component along any one axis makes up at most 85% of their squared length, with each direction of k weighted by its splitting squared. Rashba's pattern makes up 85% of the spins' squared length, with the same weights."]}, "run_times": {"this_property": ["r²SCAN+SOC single point with band energies (10 atoms, 4×4×4 k-mesh, with a search for the band edges over many further k-points): 28 s on 16 vCPUs (Intel Xeon)."]}}